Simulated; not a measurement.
{"series": "Ions by the loss of H from RuHₙ, in the gas", "what_changes": "the number of H ligands, n", "about": "These values are gathered from the members' own records, and the series may have further members that aren't given here. A pair of members is compared in the methods that have both. The methods disagree on it if two put it in opposite orders, each by more than any stated margin, and it's otherwise too close to tell if one is within that margin. Signs are counted likewise. A percentage is null where the mean size is within the margin. Agreement between methods doesn't show that they're right.", "quantities": [{"quantity": "the threshold at 0 K of dissociative attachment, with the electron on what is lost, in eV", "methods_and_checks": ["A threshold is the least energy that an electron has to bring for the parts at rest, with no barrier or resonance calculated, and a negative one means that the step gives out energy. Single points in PySCF, in a triple-zeta basis with diffuse functions (quadruple zeta for CCSD(T)), on ωB97X-D3(BJ) structures, with a shared spin–orbit shift and, unless the value is vertical, zero-point energy. A member may never have been made. Each ion has the lowest form that any start reached. Other isomers weren't searched for, and may lie lower. Thresholds of attachment aren't checked against measurements."], "members": [{"member": "e⁻ + RuH → Ru + H⁻", "note": "One determinant may give only part of the spin–orbit lowering of the free Ru, so thresholds that produce it may be too high.", "ωB97M-V": 1.97, "PBE0-D3(BJ)": 1.98, "r²SCAN-D4": 2.03, "B2GP-PLYP-D3(BJ)": 2.02, "CCSD(T)": 1.91}, {"member": "e⁻ + RuH2 → RuH + H⁻", "ωB97M-V": 1.86, "PBE0-D3(BJ)": 1.92, "r²SCAN-D4": 1.97, "B2GP-PLYP-D3(BJ)": 2.01, "CCSD(T)": 1.9}, {"member": "e⁻ + RuH3 → RuH2 + H⁻", "ωB97M-V": 1.74, "PBE0-D3(BJ)": 1.84, "r²SCAN-D4": 1.95, "B2GP-PLYP-D3(BJ)": 1.95, "CCSD(T)": 1.85}, {"member": "e⁻ + RuH4 → RuH3 + H⁻", "ωB97M-V": 2.09, "PBE0-D3(BJ)": 2.2, "r²SCAN-D4": 2.2, "B2GP-PLYP-D3(BJ)": 2.43, "CCSD(T)": 2.26}], "agreement": {"margin": 0.05, "all methods": {"on_each_member's_sign": {"agree": 4, "disagree": 0}, "on_each_pair's_order": {"agree": 4, "disagree": 0, "too_close_to_tell": 2}}, "PBE0-D3(BJ) against ωB97M-V": {"on_each_member's_sign": {"agree": 4, "disagree": 0}, "on_each_pair's_order": {"agree": 6, "disagree": 0}, "mean_difference": 0.07, "mean_absolute_difference_as_percent_of_the_mean_size": 3.7, "mean_absolute_difference_in_changes_between_members_as_percent_of_their_mean_size": 29.3}, "r²SCAN-D4 against ωB97M-V": {"on_each_member's_sign": {"agree": 4, "disagree": 0}, "on_each_pair's_order": {"agree": 5, "disagree": 0, "too_close_to_tell": 1}, "mean_difference": 0.122, "mean_absolute_difference_as_percent_of_the_mean_size": 6.4, "mean_absolute_difference_in_changes_between_members_as_percent_of_their_mean_size": 38.8}, "B2GP-PLYP-D3(BJ) against ωB97M-V": {"on_each_member's_sign": {"agree": 4, "disagree": 0}, "on_each_pair's_order": {"agree": 5, "disagree": 0, "too_close_to_tell": 1}, "mean_difference": 0.188, "mean_absolute_difference_as_percent_of_the_mean_size": 9.8, "mean_absolute_difference_in_changes_between_members_as_percent_of_their_mean_size": 80.2}, "CCSD(T) against ωB97M-V": {"on_each_member's_sign": {"agree": 4, "disagree": 0}, "on_each_pair's_order": {"agree": 4, "disagree": 0, "too_close_to_tell": 2}, "mean_difference": 0.065, "mean_absolute_difference_as_percent_of_the_mean_size": 5.0, "mean_absolute_difference_in_changes_between_members_as_percent_of_their_mean_size": 65.5}}}, {"quantity": "the threshold at 0 K of dissociative ionisation, in eV", "methods_and_checks": ["A threshold is the least energy that an electron has to bring for the parts at rest, with no barrier or resonance calculated, and a negative one means that the step gives out energy. Single points in PySCF, in a triple-zeta basis with diffuse functions (quadruple zeta for CCSD(T)), on ωB97X-D3(BJ) structures, with a shared spin–orbit shift and, unless the value is vertical, zero-point energy. A member may never have been made. Each ion has the lowest form that any start reached. Other isomers weren't searched for, and may lie lower. The check that follows covers only the members that are marked as within it. On 16 measured thresholds of dissociative ionisation (of halomethanes, three hydrides and three carbonyls), ωB97M-V is off by a mean of 0.25 eV (2.1%), which passes the limit of 3% that was set beforehand, as do its trends."], "members": [{"member": "e⁻ + RuH → Ru⁺ + H + 2 e⁻", "note": "The spin–orbit shift, which is only rough for a transition metal's ions, is 0.16 eV for this value. One determinant may give only part of the spin–orbit lowering of the free Ru⁺, so thresholds that produce it may be too high.", "ωB97M-V": 9.62, "PBE0-D3(BJ)": 9.87, "r²SCAN-D4": 10.22, "B2GP-PLYP-D3(BJ)": 9.68, "CCSD(T)": 9.84}, {"member": "e⁻ + RuH2 → RuH⁺ + H + 2 e⁻", "note": "The methods disagree on the spin of RuH⁺: the triplet is lower in ωB97M-V, by up to 0.20 eV. The relaxed RuH⁺ is taken as the quintet in every method.", "ωB97M-V": 10.85, "PBE0-D3(BJ)": 10.77, "r²SCAN-D4": 10.98, "B2GP-PLYP-D3(BJ)": 10.72, "CCSD(T)": 10.78}, {"member": "e⁻ + RuH3 → RuH2⁺ (rearranged) + H + 2 e⁻", "note": "RuH2⁺ has 1 new H–H contact at a bonding distance (0.82 Å). So this value isn't comparable with an intact ion's.", "ωB97M-V": 9.82, "PBE0-D3(BJ)": 9.87, "r²SCAN-D4": 10.31, "B2GP-PLYP-D3(BJ)": 9.8, "CCSD(T)": 9.99}, {"member": "e⁻ + RuH4 → RuH3⁺ (rearranged) + H + 2 e⁻", "note": "RuH3⁺ has 1 new H–H contact at a bonding distance (0.88 Å). So this value isn't comparable with an intact ion's.", "ωB97M-V": 10.52, "PBE0-D3(BJ)": 10.52, "r²SCAN-D4": 10.86, "B2GP-PLYP-D3(BJ)": 10.67, "CCSD(T)": 10.78}], "agreement": {"margin": 0.05, "all methods": {"on_each_member's_sign": {"agree": 4, "disagree": 0}, "on_each_pair's_order": {"agree": 4, "disagree": 0, "too_close_to_tell": 2}}, "PBE0-D3(BJ) against ωB97M-V": {"on_each_member's_sign": {"agree": 4, "disagree": 0}, "on_each_pair's_order": {"agree": 5, "disagree": 0, "too_close_to_tell": 1}, "mean_difference": 0.055, "mean_absolute_difference_as_percent_of_the_mean_size": 0.9, "mean_absolute_difference_in_changes_between_members_as_percent_of_their_mean_size": 23.7}, "r²SCAN-D4 against ωB97M-V": {"on_each_member's_sign": {"agree": 4, "disagree": 0}, "on_each_pair's_order": {"agree": 6, "disagree": 0}, "mean_difference": 0.39, "mean_absolute_difference_as_percent_of_the_mean_size": 3.8, "mean_absolute_difference_in_changes_between_members_as_percent_of_their_mean_size": 35.5}, "B2GP-PLYP-D3(BJ) against ωB97M-V": {"on_each_member's_sign": {"agree": 4, "disagree": 0}, "on_each_pair's_order": {"agree": 5, "disagree": 0, "too_close_to_tell": 1}, "mean_difference": 0.015, "mean_absolute_difference_as_percent_of_the_mean_size": 0.9, "mean_absolute_difference_in_changes_between_members_as_percent_of_their_mean_size": 21.0}, "CCSD(T) against ωB97M-V": {"on_each_member's_sign": {"agree": 4, "disagree": 0}, "on_each_pair's_order": {"agree": 5, "disagree": 0, "too_close_to_tell": 1}, "mean_difference": 0.145, "mean_absolute_difference_as_percent_of_the_mean_size": 1.8, "mean_absolute_difference_in_changes_between_members_as_percent_of_their_mean_size": 23.7}}}, {"quantity": "the threshold at 0 K of dissociative attachment, with the electron on what remains, in eV", "methods_and_checks": ["A threshold is the least energy that an electron has to bring for the parts at rest, with no barrier or resonance calculated, and a negative one means that the step gives out energy. Single points in PySCF, in a triple-zeta basis with diffuse functions (quadruple zeta for CCSD(T)), on ωB97X-D3(BJ) structures, with a shared spin–orbit shift and, unless the value is vertical, zero-point energy. A member may never have been made. Each ion has the lowest form that any start reached. Other isomers weren't searched for, and may lie lower. Thresholds of attachment aren't checked against measurements."], "members": [{"member": "e⁻ + RuH → Ru⁻ + H", "note": "One determinant may give only part of the spin–orbit lowering of the free Ru⁻, so thresholds that produce it may be too high.", "ωB97M-V": 1.79, "PBE0-D3(BJ)": 1.78, "r²SCAN-D4": 1.86, "B2GP-PLYP-D3(BJ)": 1.67, "CCSD(T)": 1.6}, {"member": "e⁻ + RuH2 → RuH⁻ + H", "note": "In ωB97M-V, RuH⁻ is a mixture of spins (⟨S²⟩ is 2.32, against 2.00 for a pure triplet), and no energy is corrected for that.", "ωB97M-V": 1.96, "PBE0-D3(BJ)": 1.9, "r²SCAN-D4": 1.94, "B2GP-PLYP-D3(BJ)": 2.01, "CCSD(T)": 1.88}, {"member": "e⁻ + RuH3 → RuH2⁻ + H", "ωB97M-V": 1.45, "PBE0-D3(BJ)": 1.55, "r²SCAN-D4": 1.77, "B2GP-PLYP-D3(BJ)": 1.47, "CCSD(T)": 1.5}, {"member": "e⁻ + RuH4 → RuH3⁻ + H", "note": "The triplet of RuH3⁻ lies too close to its singlet to be sure of its spin.", "ωB97M-V": 1.82, "PBE0-D3(BJ)": 1.85, "r²SCAN-D4": 1.88, "B2GP-PLYP-D3(BJ)": 1.94, "CCSD(T)": 1.89}], "agreement": {"margin": 0.05, "all methods": {"on_each_member's_sign": {"agree": 4, "disagree": 0}, "on_each_pair's_order": {"agree": 4, "disagree": 0, "too_close_to_tell": 2}}, "PBE0-D3(BJ) against ωB97M-V": {"on_each_member's_sign": {"agree": 4, "disagree": 0}, "on_each_pair's_order": {"agree": 4, "disagree": 0, "too_close_to_tell": 2}, "mean_difference": 0.015, "mean_absolute_difference_as_percent_of_the_mean_size": 2.8, "mean_absolute_difference_in_changes_between_members_as_percent_of_their_mean_size": 33.3}, "r²SCAN-D4 against ωB97M-V": {"on_each_member's_sign": {"agree": 4, "disagree": 0}, "on_each_pair's_order": {"agree": 5, "disagree": 0, "too_close_to_tell": 1}, "mean_difference": 0.107, "mean_absolute_difference_as_percent_of_the_mean_size": 6.7, "mean_absolute_difference_in_changes_between_members_as_percent_of_their_mean_size": 66.0}, "B2GP-PLYP-D3(BJ) against ωB97M-V": {"on_each_member's_sign": {"agree": 4, "disagree": 0}, "on_each_pair's_order": {"agree": 5, "disagree": 0, "too_close_to_tell": 1}, "mean_difference": 0.0175, "mean_absolute_difference_as_percent_of_the_mean_size": 4.4, "mean_absolute_difference_in_changes_between_members_as_percent_of_their_mean_size": 48.1}, "CCSD(T) against ωB97M-V": {"on_each_member's_sign": {"agree": 4, "disagree": 0}, "on_each_pair's_order": {"agree": 4, "disagree": 0, "too_close_to_tell": 2}, "mean_difference": -0.0375, "mean_absolute_difference_as_percent_of_the_mean_size": 5.6, "mean_absolute_difference_in_changes_between_members_as_percent_of_their_mean_size": 58.3}}}]}